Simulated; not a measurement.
{"formula": "C10H7F2MnO2", "space_group": "P-1", "property": "magnetic ground state among collinear orders", "method": {"name": "r²SCAN+rVV10", "program": "dft", "known_error": "On insulators without a U in our tests, it told rightly whether a magnet has a net moment or is an antiferromagnet in 124 of 135, missed measured ordered moments by 0.4 μB on average, and gave an order to 9 of 22 that really have none. Its competing phases and elements may have used any of our builds. Put on one zero, their energies agreed within 0.13 meV per atom in nine of ten, but about one magnetic run in fifty ended in another state."}, "notes": ["In a crystal of molecules, the gap in r²SCAN+rVV10 was typically 35 to 45% narrower than by G₀W₀ in our tests."], "values": {"magnetic_order": "none", "kind_of_order_is_decided_in_this_method": true, "net_moment_μB_per_formula_unit": 0.0}, "structure": {"cell": {"a": 6.621, "b": 7.925, "c": 8.937, "alpha": 88.29, "beta": 97.58, "gamma": 105.08}, "sites": [["Mn", "2i", 0.2256, 0.1893, 0.2395], ["H", "2i", 0.0666, 0.4861, 0.1504], ["H", "2i", 0.0829, 0.2594, 0.934], ["H", "2i", 0.3352, 0.0219, 0.5072], ["H", "2i", 0.3283, 0.6409, 0.7631], ["H", "2i", 0.4298, 0.5456, 0.3361], ["H", "2i", 0.4575, 0.1843, -0.0126], ["H", "2i", 0.5151, 0.2356, 0.4833], ["C", "2i", 0.0482, 0.9051, 0.7811], ["C", "2i", 0.0597, 0.2852, 0.5256], ["C", "2i", 0.183, 0.2266, 0.4501], ["C", "2i", 0.1964, 0.4305, 0.1392], ["C", "2i", 0.2055, 0.3114, 0.025], ["C", "2i", 0.2722, 0.9816, 0.2228], ["C", "2i", 0.3545, 0.1541, 0.4645], ["C", "2i", 0.3895, 0.4628, 0.2372], ["C", "2i", 0.4034, 0.2713, 0.0537], ["C", "2i", 0.4829, 0.6352, 0.815], ["O", "2i", 0.2294, 0.9609, 0.7977], ["O", "2i", 0.3053, 0.8472, 0.2083], ["F", "2i", 0.0865, 0.3106, 0.675], ["F", "2i", 0.1127, 0.6658, 0.5335]], "relaxed_in": "r²SCAN+rVV10", "starting_structure": "a measured one from the Crystallography Open Database"}, "ground_state": {"method": "r²SCAN+rVV10", "program": "dft", "energy_above_hull_meV_per_atom": 432}, "notes_on_the_results": {"notes": ["Its volume ends 5% smaller than in the measured structure from which it began. The calculation leaves out thermal and zero-point expansion.", "No moments survive from a start with parallel spins."]}}